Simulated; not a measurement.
{"formula": "C16H12O2S", "space_group": "P-1", "property": "relaxed structure and formation energy", "method": {"name": "r²SCAN+rVV10", "program": "dft", "known_error": "On molecular and organic crystals with hydrogen in our tests, none with a Hubbard U, it put 14 formation energies 0.1 eV per atom below their measured enthalpies, and made volumes 5% too small, on average. Its competing phases and elements may have used any of our builds. Put on one zero, their energies agreed within 0.13 meV per atom in nine of ten, but about one magnetic run in fifty ended in another state."}, "notes": ["The hull is built from a list of measured and predicted phases of these elements, in the same method. Most of those were relaxed by a learned potential and then loosely by DFT, which in a few left the potential's cell as it was.", "The formation energy leaves out zero-point energy, which matters with so much hydrogen.", "The cohesive energy is relative to free atoms, and not to free molecules.", "An organic compound can lie far above the hull and still keep, since its bonds change only over high barriers.", "The groups are judged by their atoms' distances, and leave out bonds to metals.", "A label such as C1 counts that element's sites, in the structure's order.", "The formation energy is relative to graphite, H₂ molecules, O₂ molecules and orthorhombic S₈.", "Our list of phases has no other structure of this formula, so none was compared.", "In a crystal of molecules, the gap in r²SCAN+rVV10 was typically 35 to 45% narrower than by G₀W₀ in our tests."], "structure": {"cell": {"a": 7.509, "b": 9.372, "c": 9.352, "alpha": 86.83, "beta": 75.39, "gamma": 70.28}, "sites": [["C", "2i", 0.0133, 0.0715, 0.2965], ["C", "2i", 0.0588, 0.2642, 0.4907], ["C", "2i", 0.1171, 0.6973, 0.5501], ["C", "2i", 0.137, 0.7945, 0.6477], ["C", "2i", 0.1868, 0.0341, 0.3395], ["C", "2i", 0.2092, 0.1305, 0.4363], ["C", "2i", 0.2052, 0.5447, 0.157], ["C", "2i", 0.2176, 0.6876, 0.1449], ["C", "2i", 0.2317, 0.3061, 0.0455], ["C", "2i", 0.2415, 0.4542, 0.0304], ["C", "2i", 0.2646, 0.7466, 1.0048], ["C", "2i", 0.2712, 0.2154, 0.9235], ["C", "2i", 0.2935, 0.5107, 0.886], ["C", "2i", 0.3019, 0.6607, 0.8788], ["C", "2i", 0.3237, 0.2702, 0.7815], ["C", "2i", 0.3357, 0.4135, 0.7624], ["H", "2i", -0.0087, -0.0018, 0.2219], ["H", "2i", 0.0789, 0.3382, 0.5658], ["H", "2i", 0.1712, 0.4964, 0.2644], ["H", "2i", 0.1923, 0.7545, 0.2432], ["H", "2i", 0.1944, 0.2656, 0.1561], ["H", "2i", 0.2373, 0.5954, 0.505], ["H", "2i", 0.2757, 0.8591, 0.994], ["H", "2i", 0.2647, 0.1015, 0.9345], ["H", "2i", 0.3058, 0.9307, 0.2969], ["H", "2i", 0.3458, 0.1016, 0.4679], ["H", "2i", 0.3572, 0.1973, 0.6854], ["H", "2i", 0.3835, 0.4492, 0.6519], ["O", "2i", 0.3715, 0.8933, 0.7422], ["O", "2i", 0.4883, 0.3544, 0.3978], ["S", "2i", 0.3534, 0.7506, 0.7088]], "relaxed_in": "r²SCAN+rVV10", "before_relaxation": {"source": "a measured one from the Crystallography Open Database", "space_group": "P-1", "cell": {"a": 7.721, "b": 9.444, "c": 9.726, "alpha": 86.67, "beta": 74.69, "gamma": 69.99}, "sites": [["C", "2i", 0.0126, 0.0821, 0.2971], ["C", "2i", 0.0448, 0.2663, 0.4913], ["C", "2i", 0.1234, 0.697, 0.5486], ["C", "2i", 0.1381, 0.7892, 0.6466], ["C", "2i", 0.179, 0.047, 0.3391], ["C", "2i", 0.1953, 0.1394, 0.435], ["C", "2i", 0.2141, 0.5441, 0.1378], ["C", "2i", 0.2203, 0.685, 0.1249], ["C", "2i", 0.2443, 0.3047, 0.0325], ["C", "2i", 0.2494, 0.453, 0.0172], ["C", "2i", 0.2619, 0.7437, 0.9897], ["C", "2i", 0.2827, 0.2158, 0.9172], ["C", "2i", 0.2951, 0.5087, 0.878], ["C", "2i", 0.2989, 0.659, 0.8691], ["C", "2i", 0.3288, 0.2695, 0.7799], ["C", "2i", 0.3358, 0.4112, 0.7599], ["H", "2i", 0.0019, 0.0197, 0.2316], ["H", "2i", 0.0562, 0.3282, 0.5569], ["H", "2i", 0.186, 0.5062, 0.2282], ["H", "2i", 0.1969, 0.7434, 0.2059], ["H", "2i", 0.214, 0.268, 0.1233], ["H", "2i", 0.2257, 0.6111, 0.5099], ["H", "2i", 0.2644, 0.8416, 0.9816], ["H", "2i", 0.2787, 0.1185, 0.9288], ["H", "2i", 0.281, 0.9602, 0.3021], ["H", "2i", 0.3086, 0.1158, 0.4619], ["H", "2i", 0.355, 0.2071, 0.7011], ["H", "2i", 0.3676, 0.4443, 0.6678], ["O", "2i", 0.3644, 0.8878, 0.7344], ["O", "2i", 0.4972, 0.357, 0.397], ["S", "2i", 0.3477, 0.747, 0.7044]]}}, "values": {"formation_energy_eV_per_atom": -0.087, "energy_above_hull_meV_per_atom": 203, "cohesive_energy_eV_per_atom": 5.25, "band_gap_eV": 2.81, "gap_is_direct": false, "least_direct_gap_eV": 2.92, "density_g_per_cm3": 1.49, "volume_Å3_per_atom": 9.66, "magnetic_order": "none", "covalent_groups_of_non_metals_per_formula_unit": {"C16H12O2S": 1}, "dimensions_of_bonding": 0, "is_polar": false, "nearest_neighbours_Å": {"C–H": 1.08, "C–C": 1.37, "O–S": 1.45}, "neighbours": {"C1, C2, C3, C5, C6, C7, C8, C9, C11, C12, C15 and C16": "1 H at 1.08 to 1.09 Å and 2 C at 1.37 to 1.41 Å (C–C–C 118 to 121°)", "C4 and C14": "2 C at 1.38 to 1.43 Å (122° apart) and 1 S at 1.77 Å", "C10 and C13": "3 C at 1.41 to 1.43 Å", "H1, H2, H3, H4, H5, H6, H7, H8, H9, H10, H11 and H12": "1 C at 1.08 to 1.09 Å", "O1 and O2": "1 S at 1.45 Å", "S": "2 O at 1.45 Å (119° apart) and 2 C at 1.77 Å"}, "lowest_mixture_of_other_formulas": [{"formula": "C", "share_of_atoms": 0.452}, {"formula": "CH4", "space_group": "I-43m", "share_of_atoms": 0.323, "formation_energy_eV_per_atom": -0.258, "structure_is_from": "the Materials Project"}, {"formula": "H2O", "space_group": "R-3", "share_of_atoms": 0.194, "formation_energy_eV_per_atom": -1.067, "structure_is_from": "the Materials Project"}, {"formula": "S", "share_of_atoms": 0.032}], "energy_above_that_mixture_meV_per_atom": 203}, "measured": ["Measured at an unlisted temperature: a = 7.721 Å, b = 9.444 Å, c = 9.726 Å, α = 86.67°, β = 74.69° and γ = 69.99° (Fu et al., Acta Crystallographica E, 2012; COD 2235917). The relaxed volume is 6.7% smaller. In the measured cell, the relaxed fractional coordinates put every atom but H within 0.20 Å of its measured place, and every H within 0.38 Å. A measured place of H is often rough, above all where it was found with X-rays, which hardly see H and put it too near the atom that it is bonded to."], "notes_on_the_results": {"notes": ["DFT reaches this structure both by itself and after a learned potential has taken the relaxation's first steps. No distortion of lower symmetry was looked for, except any that an order of spins or orbitals brings, so the crystal may be unstable against one.", "Its volume ends 7% smaller than in the measured structure from which it began. The calculation leaves out thermal and zero-point expansion.", "The strongest bonds, judged by their lengths, form separate C₁₆H₁₂O₂S groups, and the shortest contact between those is H–H at 2.23 Å. Between atoms other than H it is C–O at 3.11 Å.", "No moments survive from a start with parallel spins.", "The band gap is indirect, from the zone-boundary point k = (0, 0, 0.5) to the zone-boundary point k = (0.5, 0.5, 0). The least direct gap lies at a point near k = (0.18, 0.27, 0.07). Here k is in the reciprocal axes of the conventional cell."]}, "run_times": {"relaxation_and_ground_state": ["The learned potential PET-MAD, first guess at the structure, which DFT may not use (62 atoms): 42 s on 4 vCPUs (AMD EPYC).", "r²SCAN+rVV10 single point, 2 runs (62 atoms, 18 k-points, spin-polarised): 9 to 39 s each on 16 vCPUs.", "r²SCAN+rVV10 relaxation, 5 runs (62 atoms): from 25 s (12 k-points, 5 steps) to 41 s (75 k-points, 2 steps) on 16 vCPUs (Intel Xeon), summing to 2.7 min.", "r²SCAN+rVV10 single point with band energies, 3 runs (62 atoms, 18 k-points): from 12 s (bands at 78 k-points) to 14 s (bands at 44 k-points) on 16 vCPUs, summing to 38 s.", "Together these used 69 vCPU-minutes."]}}